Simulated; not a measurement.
{"formula": "Ag6Si2O7", "space_group": "P2_1", "property": "spin–orbit splittings at the band edges", "method": {"name": "r²SCAN with spin–orbit coupling", "program": "dft", "known_error": "In our tests on 11 semiconductors with no atom heavier than tellurium, r²SCAN's split-off energies were typically 5% under the measured ones (in Carrier and Wei, arXiv:cond-mat/0403409), while its gaps are usually too narrow, and its spin splittings have had only one test against measurement (Sakano et al., arXiv:1205.3005)."}, "notes": ["The bands, and so the gap, were made self-consistent with spin–orbit coupling, with no atom moved.", "Coordinates of k are in the reciprocal axes of the conventional cell.", "The remaining notes are on the crystal's structure and ground state.", "r²SCAN puts Cu's and Ag's filled d levels too high, so such a compound's gap is typically 0.8 to 1.5 eV too narrow, and can close."], "caution": "The crystal's structure or ground state is in some doubt; see the notes after the results.", "structure": {"cell": {"a": 5.327, "b": 9.839, "c": 15.815, "beta": 90.44}, "sites": [["Ag", "2a", 0.1747, -0.0139, 0.0748], ["Ag", "2a", 0.2729, 0.0109, 0.8037], ["Ag", "2a", 0.2738, 0.0311, 0.2929], ["Ag", "2a", 0.293, 0.24, 0.9835], ["Ag", "2a", 0.2656, 0.2949, 0.6606], ["Ag", "2a", 0.2908, 0.2762, 0.452], ["Ag", "2a", 0.2826, 0.0053, 0.5748], ["Ag", "2a", 0.2933, 0.292, 0.1888], ["Ag", "2a", 0.268, 0.4951, 0.3251], ["Ag", "2a", 0.2737, 0.7963, 0.9165], ["Ag", "2a", 0.2937, 0.8311, 0.4264], ["Ag", "2a", 0.3061, 0.5, 0.8243], ["Si", "2a", 0.2326, 0.7445, 0.6938], ["Si", "2a", 0.2475, 0.5428, 0.0647], ["Si", "2a", 0.2338, 0.5614, 0.5354], ["Si", "2a", 0.2843, 0.7555, 0.1995], ["O", "2a", 0.082, 0.8481, 0.2489], ["O", "2a", 0.1207, 0.4096, 0.5514], ["O", "2a", 0.1441, 0.3871, 0.0773], ["O", "2a", 0.1361, 0.6351, 0.1443], ["O", "2a", 0.139, 0.9029, 0.6857], ["O", "2a", 0.1167, 0.6786, 0.7788], ["O", "2a", 0.1236, 0.6621, 0.6106], ["O", "2a", 0.1331, 0.602, 0.9768], ["O", "2a", 0.137, 0.6204, 0.4453], ["O", "2a", 0.4589, 0.0571, 0.456], ["O", "2a", 0.4466, 0.0445, 0.9329], ["O", "2a", 0.459, 0.2358, 0.3093], ["O", "2a", 0.4415, 0.8457, 0.1297], ["O", "2a", 0.4764, 0.677, 0.2637]], "relaxed_in": "r²SCAN", "starting_structure": "a measured one from the Crystallography Open Database"}, "values": {"r²SCAN_gap_without_the_coupling_eV": 0.57, "r²SCAN_gap_with_the_coupling_eV": 0.56, "valence_top_at": "zone-boundary point k = (0.5, 0, −0.5)", "conduction_bottom_at": "Γ", "valence_spin_splitting_meV": 0, "valence_spin_splitting_coefficient_α_eV_Å": "under 0.05", "conduction_spin_splitting_meV": 0, "conduction_spin_splitting_coefficient_α_eV_Å": "under 0.05"}, "ground_state": {"method": "r²SCAN", "program": "dft", "energy_above_hull_meV_per_atom": 20, "magnetic_order": "none"}, "notes_on_the_results": {"notes": ["Without the coupling, neither edge is a threefold level that lies clear of the other bands, so no split-off energy is given.", "Spins at the valence edge: the band's two branches lie within 1 meV of each other. Near the zone-boundary point k = (0.5, 0, −0.5) they have no splitting that is linear in k, or one with a coefficient under 0.05 eV Å. The fit gives about 0.028, which is too small to be resolved here.", "Spins at the conduction edge: the band's two branches lie within 1 meV of each other. Near Γ they have no splitting that is linear in k, or one with a coefficient under 0.05 eV Å. The fit gives about 0.022, which is too small to be resolved here.", "The remaining notes are on the crystal's structure and ground state.", "The crystal's relaxation moved far from the starting structure."]}, "run_times": {"this_property": ["r²SCAN+SOC single point with band energies (60 atoms, 24 k-points, with a search for the band edges over many further k-points): 27 min on 16 vCPUs (Intel Xeon)."]}}